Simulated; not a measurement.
{"formula": "HfFe", "space_group": "Pm-3m", "property": "Bader charges", "method": {"name": "r²SCAN, with Bader's analysis of the density", "program": "our DFT code", "known_error": "In our tests on over 100 crystals, our DFT code's and VASP's mean charges of an element differed by 0.01 e in the median, and by about 0.3 e at most, in perchlorates, where our DFT code's match a calculation with all the electrons."}, "notes": ["A Bader charge is not an oxidation state: in a salt it's usually smaller, and in an alloy it also counts how the atoms share the space.", "Our own script averages the atoms' charges, and gives any maximum of the density on a bond between two like atoms of a non-metal or metalloid to those atoms.", "Electrons between the atoms, as in an electride, count as an atom's unless the density has a maximum there.", "The values leave out spin–orbit coupling.", "The remaining notes are on the crystal's structure and ground state.", "r²SCAN puts the magnetic metals Cr, Fe and Co too low in energy beside many of their compounds, so one that has been made can seem unstable, most of all where that element is among its competing phases."], "caution": "The crystal's structure or ground state is in some doubt; see the notes after the results.", "values": {"mean_charges_e": {"Hf": 1.29, "Fe": -1.29}, "mean_basin_volumes_Å3": {"Hf": 13.8, "Fe": 17.0}}, "structure": {"cell": {"a": 3.133}, "sites": [["Hf", "1a", 0, 0, 0], ["Fe", "1b", 0.5, 0.5, 0.5]], "relaxed_in": "r²SCAN", "starting_structure": "a calculated one, made by putting other elements into a structure from the Materials Project or the Crystallography Open Database and relaxing it with the learned potential PET-OMat"}, "ground_state": {"method": "r²SCAN", "program": "our DFT code", "energy_above_hull_meV_per_atom": 61, "magnetic_order": "antiferromagnetic"}, "notes_on_the_results": {"notes": ["The remaining notes are on the crystal's structure and ground state.", "Learned potentials relaxed some other structures of this formula and put them higher, and DFT didn't calculate them, so one may still be lower.", "DFT often gives a metal weak moments that the real one lacks, so this one's may not be real.", "In its magnetic order, a distortion strains the crystal by up to 0.6%, which is averaged out in the structure that is given."]}, "run_times": {"this_property": ["Our DFT code, r²SCAN single point with Bader charges (4 atoms, 3,388 k-points, spin-polarised): 2.2 min on 4 vCPUs (Intel Xeon)."]}}